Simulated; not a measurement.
{"formula": "ZnSc4N2S", "space_group": "P-6m2", "property": "vacancy", "of": {"defect": "Zn vacancy", "charge": 0}, "method": {"name": "r²SCAN supercell, relaxed in a fixed cell", "program": "dft", "known_error": "In 25 pure metals the vacancy's energy was 0.3 eV from the measured one on average and up to 1.1 eV off; no alloy or metallic compound was checked, and of magnetic compounds only two oxides, whose O vacancies were 0.3 and 0.9 eV too high."}, "notes": ["It is in a supercell of 72 atoms that repeats every 9.9 Å.", "In the compound the chemical potential of Zn is at most its element's, and wherever it is lower, the vacancy costs less by as much."], "caution": "Some of these results are doubtful; see the notes after them.", "structure": {"cell": {"a": 3.3, "c": 12.816}, "sites": [["Zn", "1a", 0, 0, 0], ["Sc", "2g", 0, 0, 0.3618], ["Sc", "2h", "1/3", "2/3", 0.1727], ["N", "2i", "2/3", "1/3", 0.2719], ["S", "1d", "1/3", "2/3", 0.5]], "relaxed_in": "r²SCAN", "starting_structure": "a calculated one from the Open Quantum Materials Database"}, "values": {"formation_energy_with_its_atom_put_in_its_element_eV": 1.15, "the_same_with_no_atom_moved_eV": 1.29, "element_as": "hcp Zn (space group P6_3/mmc)", "change_of_net_moment_muB": null}, "ground_state": {"method": "r²SCAN", "program": "dft", "energy_above_hull_meV_per_atom": 107, "magnetic_order": "none"}, "notes_on_the_results": {"notes": ["The energy with no atom moved is rough, since it adds the gain by relaxing as found on the relaxation's coarser k-points.", "Relaxing moves the nearest atoms: 6 Sc by 0.04 Å inwards; 6 Zn by 0.20 Å outwards.", "The final run's finer k-points raised the vacancy's energy by 0.08 eV, which is included. A learned potential (PET-OMat) gave DFT its first guess. It also pushed the atoms around this vacancy to look for other minima, and the lowest that it reached in that way led DFT to a higher form. Also relaxed: the same site from a pushed guess, 0.15 eV higher (its largest move is Zn's 1.80 Å and its shortest new contact is Zn–Zn at 2.47 Å). That comparison is only on the relaxation's coarser k-points.", "It came out with a moment of 0.9 μB, which isn't settled, since r²SCAN gives false moments to some non-magnetic metals."]}, "run_times": {"this_property": ["The learned potential PET-OMat, relaxations of a supercell with a vacancy (71 atoms, 1 defect position): 49 s on 16 vCPUs (AMD EPYC).", "r²SCAN relaxation in a fixed cell, 4 runs (3×3×3 k-mesh): from 22 s (72 atoms, 4 steps) to 2.4 min (71 atoms, spin-polarised, 4 steps) on 16 vCPUs, summing to 5.2 min.", "r²SCAN single point, 6 runs (71 atoms, spin-polarised): from 38 s to 6.0 min (both of those: 3×3×3 k-mesh) on 16 vCPUs, summing to 12 min.", "r²SCAN single point, 2 runs (8 atoms): 13 s (243 k-points) and 38 s (1,620 k-points) on 4 vCPUs (Intel Xeon).", "Together these used 4.9 vCPU-hours.", "Its runs, timed or not, include those on the perfect crystal, but not any shared ones behind its element's energy."]}}